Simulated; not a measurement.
{"formula": "AuIn", "space_group": "Cmcm", "property": "electric field gradients and quadrupole couplings", "method": {"name": "r²SCAN", "program": "dft", "known_error": "These runs use's own PAW data, which differ from the ground state's."}, "notes": ["The gradients are for atoms at rest. Vzz is the tensor's principal value of largest size. A coupling is the size of eQVzz/h, for the isotope's tabulated quadrupole moment Q (Stone, IAEA, INDC(NDS)-0833, 2021).", "Spin–orbit coupling is left out, which can move the gradients at and beside Au and In. In our tests it moved some heavy elements' by next to nothing, and Bi's in Bi₂Se₃ by over half."], "caution": "Some of these results are doubtful; see the notes after them.", "structure": {"cell": {"a": 3.661, "b": 10.693, "c": 4.298}, "sites": [["Au", "4c", 0, 0.0908, 0.25], ["In", "4c", 0, 0.3531, 0.25]], "relaxed_in": "r²SCAN", "starting_structure": "a calculated one from the Alexandria database"}, "values": {"sites": {"Au": {"Vzz_1e21_V_per_m2": 14.8, "asymmetry": 0.06, "Vzz_axis": "along a", "isotope": "197Au", "quadrupole_coupling_size_MHz": 195, "highest_NQR_line_MHz": 97.6}, "In": {"Vzz_1e21_V_per_m2": 3.44, "asymmetry": 0.39, "isotope": "115In", "quadrupole_coupling_size_MHz": 64.3, "highest_NQR_line_MHz": 10.6}}}, "ground_state": {"method": "r²SCAN", "program": "dft", "energy_above_hull_meV_per_atom": 8, "magnetic_order": "none"}, "notes_on_the_results": {"notes": ["By Löwdin's projections in the DFT code, Au's d orbitals hold 9.65 electrons, and dxy + dx²−y² − (dxz + dyz)/2 − dz² is −0.02, with z along the axis of Vzz. These counts move charge from anions to cations, so they compare only between sites with like neighbours, and to about 0.03 electron. A positive imbalance makes Vzz more positive, but uneven p orbitals, which aren't counted, often outweigh it.", "The gradient at Au is less sure than the known error says. Those of linear gold(I) were 11 to 38% too small, and those of square-planar gold(III) up to 1.9 mm/s off, most of all where the measured one is near zero.", "At In, a coarser mesh of k-points may change the gradient by up to a quarter, or by 0.04 × 10²¹ V/m² where it is small.", "The remaining notes are on the crystal's structure and ground state.", "The crystal's relaxation began in space group P2_1/m with 4 atoms in the primitive cell, and ended within 0.03 Å of the higher symmetry of space group Cmcm.", "The crystal lies 8 meV per atom above another structure of this formula, one from our own calculations in space group Cmcm too but with its atoms arranged differently."]}, "run_times": {"this_property": ["r²SCAN single point with electric field gradients (4 atoms, 11,880 k-points): 2.1 min on 16 vCPUs (Intel Xeon).", "r²SCAN single point with electric field gradients on a coarser k-mesh as a check (4 atoms, 4,576 k-points): 2.0 min on 4 vCPUs (Intel Xeon).", "r²SCAN single point (4 atoms, 2,400 k-points): 15 s on 16 vCPUs (AMD EPYC).", "Together these used 46 vCPU-minutes."]}}